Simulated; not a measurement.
{"formula": "Co2RhIr9", "space_group": "P4/mmm", "property": "relaxed structure and formation energy", "method": {"name": "r²SCAN", "program": "our DFT code", "known_error": "On magnetic metals in our tests, it missed measured formation enthalpies by 0.08 eV per atom and volumes by 2% on average. Its competing phases and elements may have used any of our builds. Put on one zero, their energies agreed within 0.13 meV per atom in nine of ten, but about one magnetic run in fifty ended in another state."}, "notes": ["A learned potential took the relaxation's first steps, and DFT finished it. No distortion of lower symmetry was looked for, except any that an order of spins or orbitals brings, so the crystal may be unstable against one.", "The values with spin–orbit coupling rest on a further run, with no atom moved and the spins started along c. All the others leave it out. In our tests on six compounds, our DFT code and VASP differed by 0.01 eV per atom on average in the coupling's effect on the formation energy.", "The hull is built from a list of measured and predicted phases of these elements, in the same method. Most of those were relaxed by a learned potential and then loosely by DFT, which in a few left the potential's cell as it was.", "In our tests the cohesive energies of 22 transition metals missed by 0.4 eV per atom on average, and a compound carries its elements' errors in proportion.", "The states at the Fermi level are averaged over about 0.1 eV.", "A label such as Ir1 counts that element's sites, in the structure's order.", "The formation energy is relative to ferromagnetic fcc Co (lower in r²SCAN than its usual form), fcc Rh and fcc Ir.", "Our list of phases has no other structure of this formula, so none was compared.", "r²SCAN puts the magnetic metals Cr, Fe and Co too low in energy beside many of their compounds, so one that has been made can seem unstable, most of all where that element is among its competing phases. In our tests, the formation energies of CoSb, Co₂P, Zr₂Co, HfCo₂, FeGe, FeSi and Cr₃Si lay about 0.1 to 0.2 eV per atom above measured ones, but those of Pt's alloys with Cr or Fe (CrPt₃, FePt, FePt₃ and Fe₃Pt) lay about as far below.", "r²SCAN can give a metal moments that are too large, or that the real one lacks, and can choose the wrong order."], "values": {"formation_energy_eV_per_atom": 0.026, "energy_above_hull_meV_per_atom": 35, "cohesive_energy_eV_per_atom": 6.56, "band_gap_eV": 0.0, "states_at_fermi_level_per_eV_per_atom": 0.91, "unenhanced_sommerfeld_coefficient_mJ_per_K2_per_mol_of_atoms": 2.14, "density_g_per_cm3": 19.67, "volume_Å3_per_atom": 13.72, "magnetic_order": "antiferromagnetic", "kind_of_order_is_decided_in_this_method": true, "net_moment_μB_per_formula_unit": 0.0, "formation_energy_with_spin_orbit_eV_per_atom": 0.014, "band_gap_with_spin_orbit_eV": 0.0, "states_at_fermi_level_with_spin_orbit_per_eV_per_atom": 0.95, "dimensions_of_bonding": 3, "is_polar": false, "nearest_neighbours_Å": {"Co–Ir": 2.67, "Ir–Ir": 2.68, "Rh–Ir": 2.69}, "neighbours": {"Co": "12 Ir (4 at 2.67, 4 at 2.68 and 4 at 2.69 Å) [cuboctahedron]", "Rh": "12 Ir (4 at 2.69 and 8 at 2.71 Å) [cuboctahedron]", "Ir1": "4 Rh at 2.69 Å and 8 Ir at 2.71 Å [cuboctahedron]", "Ir2": "4 Co at 2.67 Å and 8 Ir (4 at 2.68 and 4 at 2.69 Å) [cuboctahedron]", "Ir3": "8 Ir at 2.68 Å and 4 Co at 2.69 Å [cuboctahedron]", "Ir4": "8 Ir (2 at 2.68, 4 at 2.69 and 2 at 2.71 Å), 2 Co at 2.68 Å and 2 Rh at 2.71 Å [cuboctahedron]"}, "shortest_distances_of_other_pairs_Å": {"Co–Co": 3.76, "Rh–Rh": 3.8, "Co–Rh": 3.82}, "lowest_mixture_of_other_formulas": [{"formula": "RhIr8", "space_group": "I4/mmm", "share_of_atoms": 0.75, "formation_energy_eV_per_atom": -0.012, "structure_is_from": "Alexandria"}, {"formula": "Co", "share_of_atoms": 0.167}, {"formula": "Ir", "share_of_atoms": 0.083}], "energy_above_that_mixture_meV_per_atom": 35}, "structure": {"cell": {"a": 3.802, "c": 11.389}, "sites": [["Co", "2g", 0, 0, 0.3351], ["Rh", "1a", 0, 0, 0], ["Ir", "1c", 0.5, 0.5, 0], ["Ir", "2e", 0, 0.5, 0.5], ["Ir", "2h", 0.5, 0.5, 0.3344], ["Ir", "4i", 0, 0.5, 0.169]], "relaxed_in": "r²SCAN", "before_relaxation": {"source": "a calculated one from the Alexandria database", "space_group": "P4/mmm", "cell": {"a": 3.818, "c": 11.442}, "sites": [["Co", "2g", 0, 0, 0.3364], ["Rh", "1a", 0, 0, 0], ["Ir", "1c", 0.5, 0.5, 0], ["Ir", "2e", 0, 0.5, 0.5], ["Ir", "2h", 0.5, 0.5, 0.3347], ["Ir", "4i", 0, 0.5, 0.1705]]}}, "run_times": {"relaxation_and_ground_state": ["The learned potential PET-OMat, first guess at the structure, which DFT may not use (12 atoms): 16 s on 4 vCPUs (AMD EPYC).", "Our DFT code, r²SCAN single point (12 atoms, 50 k-points, spin-polarised): 39 s on 4 vCPUs (Intel Xeon).", "Our DFT code, r²SCAN relaxation, 4 runs (spin-polarised): from 15 s (12 atoms, 256 k-points, 5 steps) to 85 s (24 atoms, 320 k-points, 4 steps) on 16 vCPUs, summing to 3.0 min.", "Our DFT code, r²SCAN single point, 4 runs (12 atoms, 256 k-points, light settings): from 17 s to 51 s (spin-polarised) on 4 vCPUs (Intel Xeon), summing to 2.2 min.", "Our DFT code, r²SCAN single point, 13 runs (spin-polarised): from 13 s (24 atoms, 128 k-points, light settings) to 54 s (24 atoms, 320 k-points) on 16 vCPUs, summing to 4.6 min.", "Our DFT code, r²SCAN single point with band energies (24 atoms, 320 k-points, bands at 113 k-points, spin-polarised): 92 s on 16 vCPUs (AMD EPYC).", "Our DFT code, r²SCAN single point with density of states (24 atoms, 60 k-points, 480-point k-mesh for the density of states, spin-polarised): 44 s on 16 vCPUs (AMD EPYC).", "Our DFT code, r²SCAN+SOC single point with density of states (24 atoms, 60 k-points, 480-point k-mesh for the density of states): 2.5 min on 16 vCPUs (AMD EPYC).", "Together these used 3.5 vCPU-hours."]}}